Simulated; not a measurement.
{"film": "amorphous In–Zn oxide (In:Zn = 1:2)", "defect": "one added H", "method": "Plane-wave PAW DFT in VASP 6.6.1, with the potentials In_d, Ga_d_GW, Zn, O and H, at 450 eV, in a periodic amorphous cell of about 72 metal atoms, made self-consistent at the one k-point (¼, ¼, ¼). Each run begins with a rough one in PBEsol, which in a charged cell gives a BRMIX warning, as it starts from neutral atoms. Every run is a single point at a structure that r²SCAN relaxed in our DFT code, in a cell that a learned potential had quenched. A defect's structure is a minimum from a search about one site. It needn't be the lowest there, nor its charge the stable one. The cell has one defect for about 100 O, and a uniform background cancels any charge. Its O are matched to the perfect film's by the least movement, which also names any vacant site, and a distance from the defect is from the nearest of that site and its H. r²SCAN and LAK are meta-GGAs, and HSE06 is a screened hybrid. A shift is a core electron's binding energy, as XPS sees it, less its element's mean in the perfect cell. An initial-state shift has no hole, and is that of the depth of r²SCAN's 1s level, for the metals too. A shift with the hole comes from the cost in total energy of taking an electron from one atom's O 1s, In 3d, Ga 2p or Zn 2p shell and out of the cell, while the valence electrons relax, without spin, and the atoms and the other core electrons are held. That cost less the 1s level's depth is set against its mean over eight O, or two atoms of that metal, drawn at random from the perfect cell, and the difference is added to the initial-state shift. A defect's cell is aligned with the perfect one on the levels of the half of the atoms that lie furthest from the defect. The atoms described are any hydroxyl's O, the nearest metal to any H on metal and, where electrons are trapped, the nearby metal or pair of metals whose spheres gain most s electrons in r²SCAN. Beside an H, those must also match the metals that hold the electrons in our DFT code. If that leaves no O or no metal, the most changed one is added, which is that within 4 Å whose 1s level the defect moves most, up or down. In, Ga and Zn count as bonded to O within 2.65, 2.35 and 2.5 Å, and to H within 2.45, 2.2 and 2.25, and H to O within 1.3.", "film's_making": "The film is modelled by 7 cubic, periodic and stoichiometric cells of 156 atoms, with no surface and no hydrogen of their own. A learned potential cooled each from a melt, at 10 K/ps from 1,900 to 700 K, at no pressure. 1 more of this film's cells was dropped for beginning to crystallise. r²SCAN relaxed the cells to zero pressure, though a cube keeps a shear stress of about 1 GPa, and aged them: it put a vacancy (neutral, and +2) or a proton at each O, or a hydride beside each metal atom, relaxed, undid that and relaxed again, and kept any form that was over 0.04 eV lower with no O–O or metal–metal bond. A wider search can still find lower ones. A sputtered or ALD film isn't made so, and its structure may differ.", "known_errors": "An initial-state shift can have the wrong sign beside a defect: in our first 450 or so defects, r²SCAN's hole added 0.4 to 1.0 eV at a hydroxyl, and took 0.3 to 1.0 eV from a metal with trapped electrons, 0.2 ± 0.1 from a hydride's metal and 0.1 ± 0.2 from an O beside a vacancy. Beside a charged defect that was alone, with no free carriers, the shifts would be roughly 0.2 eV higher for each positive charge and lower for each negative one, which can be 100% of them, and that isn't added. The few drawn atoms leave the zero of the shifts with a hole unsure by about 0.04 eV, or 8% of a shift of 0.5 eV. In five defects' cells, a cutoff of 600 eV or four k-points moved r²SCAN's shifts by at most 0.01 eV, or 2% of their mean size. Between gases, such shifts were within about 5% of those of PySCF with all electrons, though each metal had only two or three gases. No larger cell was tried, and no second code has repeated a film.", "lab_check": "Against hydroxyls' measured O 1s shifts in eight crystalline hydroxides and oxyhydroxides, r²SCAN's were 14% (0.16 eV) off on average, mostly too small, which passes our bar of 25%. LAK's and HSE06's were 12% off. In amorphous InGaZnO₄, ZnGa₂O₄ and ZnAl₂O₄, seven separations of O 1s from a metal's line, less the same in that metal's own oxide, were 92% (0.23 eV) off in r²SCAN, which misses that bar, though the sources themselves scatter by 0.1 to 0.3 eV. The shifts of metal–metal bonds in GaSe and InSe had the right sign and were 33% too small, but are too few for a test. No shift at a vacancy or a hydride was checked.", "series": "XPS shifts: added H atoms in amorphous In–Zn oxide (In:Zn = 1:2)", "cell": {"name": "cell 4, site 141", "atoms_with_no_defect": "In24 Zn48 O84", "side_Å": 12.48, "film's_density_g/cm³": 6.17}, "charge": "+1", "hydrogen_is": "a hydroxyl", "atoms_within_4_Å_of_the_defect_or_described_below,_by_their_numbers_in_this_cell,_xyz_in_Å": "H 156: 0.00 0.00 0.00; O 89: -0.52 -0.46 -0.73; O 141: 0.79 0.68 1.22; Zn 25: -0.30 2.12 0.61; In 4: 0.53 -2.34 -0.57; In 12: -1.42 0.84 -2.18; O 76: 0.41 -2.27 1.51; Zn 45: -0.35 0.32 2.75; Zn 59: 2.03 0.34 -2.01; O 84: -1.14 2.52 -1.01; O 74: -1.83 1.47 1.78; O 94: 2.29 -1.46 -1.38; Zn 54: 2.57 1.41 1.03; O 144: 2.60 1.85 -0.87; In 14: -3.29 0.26 0.91; Zn 62: -1.38 -2.23 2.21; O 150: 0.67 1.00 -3.24; O 126: -1.23 -3.17 -1.34; In 18: 2.27 -1.46 2.49; O 78: -2.98 -1.87 1.09; O 112: 3.48 -0.34 1.22; O 117: -3.53 0.80 -1.12", "atoms": [{"line": "O 1s of atom 89", "is": "a hydroxyl's O", "neighbours_(and_how_many_O_each_metal_has)": "In at 2.15 Å (6 O), In at 2.16 Å (5 O); H at 1.005 Å", "from_the_defect_Å": 1.01, "in_the_perfect_film": "In at 2.04 Å (5 O), In at 2.10 Å (6 O), In at 2.20 Å (5 O), Zn at 2.40 Å (5 O)", "moved_from_there_Å": 0.93, "initial-state_shift_in_r²SCAN_eV": 0.11, "of_which_the_change_from_the_perfect_film_eV": 0.52, "shift_with_the_hole_eV": {"r²SCAN": 0.76, "LAK": 0.91, "HSE06": 0.76}}, {"line": "Zn 2p of atom 45", "is": "the most changed metal within 4 Å", "neighbours": "O at 1.94, 2.03, 2.08, 2.11 and 2.16 Å; nearest metal Zn at 2.68 Å", "from_the_defect_Å": 2.79, "in_the_perfect_film": "O at 1.93, 2.03, 2.07, 2.12 and 2.31 Å; nearest metal Zn at 2.54 Å", "moved_from_there_Å": 0.28, "initial-state_shift_in_r²SCAN_eV": -0.07, "of_which_the_change_from_the_perfect_film_eV": -0.27, "shift_with_the_hole_eV": {"r²SCAN": -0.02, "LAK": 0.0, "HSE06": -0.03}}], "other_atoms_within_4_Å": {"columns": "the atom (and its neighbours), its distance from the defect in Å, its initial-state shift in r²SCAN, and the change in that from the perfect film, in eV", "rows": ["O 141 (Zn3, was InZn3) 1.61 -0.44 -0.27", "Zn 25 (4 O, was 5 O) 2.23 -0.14 0.03", "In 4 (5 O) 2.46 0.12 -0.04", "In 12 (6 O) 2.74 -0.18 0.16", "O 76 (In2Zn2) 2.76 0.21 -0.06", "Zn 59 (4 O) 2.87 -0.04 -0.11", "O 84 (InZn2) 2.94 -0.24 0.13", "O 74 (In2Zn2, was In2Zn3) 2.95 -0.13 -0.02", "O 94 (InZn3) 3.04 0.19 -0.26", "Zn 54 (4 O) 3.11 -0.25 -0.07", "O 144 (InZn3) 3.31 0.07 -0.03", "In 14 (4 O, was 5 O) 3.43 0.20 0.19", "Zn 62 (4 O) 3.43 0.02 -0.02", "O 150 (In2Zn2) 3.45 -0.04 -0.04", "O 126 (InZn3) 3.66 0.36 0.16", "In 18 (5 O) 3.67 0.17 -0.10", "O 78 (InZn3) 3.68 0.21 0.20", "O 112 (InZn3) 3.70 0.06 -0.04", "O 117 (In4) 3.79 0.54 0.35"]}, "initial-state_shifts_in_r²SCAN_of_the_cell's_83_O_other_than_a_hydroxyl's": {"mean_change_from_the_perfect_film_of_the_11_within_4_Å_eV": 0.01, "greatest_eV": {"here": 0.54, "at_the_same_sites_in_the_perfect_film": 0.56}, "number_over_+0.8_eV": {"here": 0, "at_the_same_sites_in_the_perfect_film": 0}}, "rough_addition_to_the_shifts_beside_the_defect_if_it_were_alone,_with_no_background_or_free_carriers,_as_a_point_charge_in_the_film's_calculated_static_permittivity_eV": 0.19, "mean_seconds_for_one_hole_on_16_vCPUs,_with_the_last_two_starting_from_r²SCAN's_orbitals": {"the start in PBEsol": 192, "r²SCAN": 362, "LAK": 365, "HSE06": 1821}, "run_times": ["r²SCAN ground state, with core levels and field gradients, in VASP, 2 runs (156 to 157 atoms): 546 to 675 s each on 16 vCPUs (AMD EPYC).", "single points with a core hole in r²SCAN, then LAK, then HSE06, in VASP, 2 runs (157 atoms): 2,609 to 2,874 s each on 16 vCPUs (AMD EPYC, Intel Xeon).", "LAK ground state, with core levels and field gradients, in VASP (157 atoms): 546 s on 16 vCPUs (Intel Xeon).", "HSE06 ground state, with core levels and field gradients, in VASP (157 atoms): 2,294 s on 16 vCPUs (Intel Xeon)."]}